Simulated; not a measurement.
{"material": "amorphous La₅₄Ti₄₆ oxide", "family": "amorphous high-κ oxides", "design": {"base": "La", "second": "Ti", "second_percent": 46, "third": null, "third_percent": 0, "fourth": null, "fourth_percent": 0, "nitrogen": 0}, "nominal_atomic_percent": {"La": 19.78, "O": 63.37, "Ti": 16.85}, "method": "The learned potential PET-MAD-S 1.6 cooled 6 melts of about 101 atoms (starting temperature 3400 to 4100 K) at 74 to 250 K/ps, with its pressure corrected to DFT's, to 45% of their starting temperature, and then to 300 K in a few ps. r²SCAN+rVV10 then relaxed each glass's atoms and volume at 0 K. Springs kept the hot anions from pairing. So fast a quench leaves more disorder than a real glass has, and the composition may really crystallise or unmix. VASP then calculated the cells in r²SCAN+rVV10 at one k-point, without spin. A cell counts as relaxed if no force is over 0.15 eV/Å. A learned potential proposes how the ions follow a strain or a field, and directions in which it slides are pinned. That can leave one cell's modulus a fifth too high. The moduli are Voigt's averages, an upper bound. Neighbours are counted within 1.32 times the cation's usual distance to its three nearest anions, and their means are over the cations. The mean bond length averages each kind of bond's median. The formation energy is from the elements' crystals and molecules, whose runs had their own cutoff and k-meshes, with no correction. The electrons' responses are plain r²SCAN's. The spectrum is of independent electrons on a finer mesh, with the empty bands raised by HSE06's shift. Tauc's line is fitted where α is 30,000 to 200,000 per cm, and no gap is given where it ends well below the cells' lowest transitions. The index is at 633 nm, from ε∞ in a finite field, with that spectrum's dispersion.", "check_against_measurements": {"summary": "Against measurements on dense films and bulk glasses of oxides and oxynitrides, this method's mean error, and its root-mean-square error in a change, were: density 1% low and 5% (45 cases); Young's modulus 18% low and 21% (29 cases); index 1% high and 3% (34 cases); dielectric constant κ 3% low and 37% (76 cases); Tauc gap 13% low and 23% (31 cases, and 1 with no value). Over amorphous materials of all sorts, they were 1% high and 2% for 50 bond lengths, and 1% high and 13% for 53 coordination numbers. No formation energy or thermal conductivity was compared.", "properties": {"density": {"bar": "met", "least_change_taken_as_resolved": "12%"}, "Young's modulus": {"bar": "missed, with an error in a change of 21% (23% among films), against a bar of 11% and 64% for predicting no change", "least_change_taken_as_resolved": "26%"}, "refractive index": {"bar": "missed, with an error in a change of 4.1% among films, against a bar of 3.5% and 19% for predicting no change", "least_change_taken_as_resolved": "7%"}, "dielectric constant κ": {"bar": "missed, with an error in a change of 37% (45% among films), against a bar of 15% and 90% for predicting no change", "least_change_taken_as_resolved": "57%"}, "Tauc gap": {"bar": "missed, with an error in a change of 23%, against a bar of 9% and 39% for predicting no change", "least_change_taken_as_resolved": "26%"}, "mean bond length": {"bar": "missed, with an error in a change of 2.7% among films, against a bar of 2% and 22% for predicting no change", "least_change_taken_as_resolved": "4%"}, "mean coordination number": {"bar": "missed, with an error in a change of 13% (15% among films), against a bar of 10% and 69% for predicting no change", "least_change_taken_as_resolved": "17%"}}}, "known_limit": "In the comparison with measurements, five of nine films with much La or Zr had a calculated κ of 1.6 to 1.8 times the measured one, though two of LaLuO₃ had a third too little. So a rise in κ that comes from adding either may not be real.", "density_g_per_cm3": {"mean": 5.339, "standard_error": 0.033, "cells": 6}, "youngs_modulus_gpa": {"mean": 90.972, "standard_error": 3.177, "cells": 6}, "refractive_index": {"mean": 2.145, "standard_error": 0.01, "cells": 4}, "static_dielectric_constant": {"mean": 24.0, "standard_error": 1.156, "cells": 4}, "tauc_gap_ev": {"mean": 4.54, "standard_error": 0.036, "cells": 4}, "mean_coordination": {"mean": 6.419, "standard_error": 0.035, "cells": 6}, "mean_bond_length_angstrom": {"mean": 2.277, "standard_error": 0.004, "cells": 6}, "formation_energy_ev_per_atom": {"mean": -3.608, "standard_error": 0.004, "cells": 6}, "reuss_lower_bound_on_youngs_modulus_gpa": 82.768, "neighbours": {"La": {"O": {"number": 7.467, "median_distance_angstrom": 2.497}}, "O": {"La": {"number": 2.333, "median_distance_angstrom": 2.497}, "Ti": {"number": 1.378, "median_distance_angstrom": 1.906}}, "Ti": {"O": {"number": 5.186, "median_distance_angstrom": 1.906}}}, "spectrum": {"note": "Near and below the gap it includes the defect states that so fast a quench leaves.", "photon_energy_ev": [3.5, 4.0, 4.5, 5.0, 5.5, 6.0, 6.5, 7.0, 7.5], "epsilon_2": [0.0, 0.0, 0.024, 0.571, 2.105, 3.686, 4.168, 4.67, 5.261]}, "notes_on_the_results": {"remarks": ["1 of the 6 melts showed Bragg peaks at first, and ended amorphous only when cooled again, faster.", "HSE06's highest filled and lowest empty levels at Γ, which may be a defect's, lie 4.50, 4.39, 4.61, 4.48 eV apart in the cells. It puts the six levels on each side of the gap 1.19 eV further apart, on average, than r²SCAN does.", "Tauc's line is fitted to the cells' mean r²SCAN spectrum of independent electrons, raised by that much, where α is 30,000 to 200,000 cm⁻¹. α first reaches 10,000 cm⁻¹ at 4.70 eV and 100,000 cm⁻¹ at 5.20 eV.", "The cells' own indices are 2.145, 2.157, 2.161, 2.118, and those cells' mean density is 5.338 g/cm³."]}, "run_times": ["melt and quench on the learned potential PET-MAD-S 1.6 (with VASP's single points, to correct its pressure), 6 runs (101 atoms): 7,228 to 13,974 s each on 4 vCPUs (AMD EPYC).", "r²SCAN+rVV10 relaxation in VASP, 6 runs (101 atoms): 634 to 3,073 s each on 16 vCPUs (AMD EPYC, Intel Xeon).", "r²SCAN response to a field in VASP, 4 runs (101 atoms): 1,892 to 6,715 s each on 16 vCPUs (AMD EPYC, Intel Xeon).", "r²SCAN+rVV10 force constants in VASP, 4 runs (101 atoms): 1,545 to 2,763 s each on 16 vCPUs (AMD EPYC).", "r²SCAN+rVV10 elastic constants in VASP, 6 runs (101 atoms): 1,385 to 4,797 s each on 16 vCPUs (AMD EPYC, Intel Xeon).", "HSE06 levels in VASP, 4 runs (101 atoms): 408 to 704 s each on 16 vCPUs (AMD EPYC, Intel Xeon).", "r²SCAN optical spectrum in VASP, 4 runs (101 atoms): 908 to 2,322 s each on 16 vCPUs (AMD EPYC, Intel Xeon)."]}